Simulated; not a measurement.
{"formula": "Sc2MgAl9", "space_group": "P4/mmm", "property": "orbital make-up of the electronic states", "method": {"name": "r²SCAN, with Löwdin's projections of the states", "program": "our DFT code", "known_error": "In our tests on 61 crystals, our DFT code and VASP agreed within 0.05 eV on a centre and 1 point on a share nine times in ten, but another choice of orbitals often changes a share by 10 to 60% of itself, and typically moves a centre by 0.1 eV, or by 0.3 for an early metal's d and 0.7 for a metal's p."}, "notes": ["Our DFT code projects the states on free atoms' orbitals, made orthogonal by Löwdin's method, and our own script averages over energy, so counts and shares are approximate.", "A shell's centre is the mean energy of the middle 80% of its filled states, over all its element's atoms, and its marks are the means around their 10% and 90% points. Its count includes its share of the bonds, so a formally empty shell has one too.", "Energies are from the Fermi level, and states are counted down to −17 eV. A shell may have gaps between its marks, so its centre is a mean and needn't be a level. Weight in a distant band can pull a mark far out, and the centre too.", "Densities of states are of both spins, and are converged to about 5%, except beside narrow peaks and in dips. Those at the Fermi level are averaged over about 0.1 eV, so beside a steep edge they take in its tail.", "The rest of the states lies in shells that aren't named, such as most elements' outer s, or in no orbital, as between the atoms. Most metals' empty p shells aren't projected on, so their neighbours' counts and shares take in part of that weight.", "The d shell of Sc is wide enough to take in part of the neighbours' states, so its weight in the filled states and at the Fermi level can be too high."], "values": {"filled_shells": {"Sc 3d": {"electrons_per_atom": 2.2, "centre_eV": -2.17, "lower_mark_eV": -5.3, "upper_mark_eV": -0.4}, "Al 3p": {"electrons_per_atom": 2.3, "centre_eV": -3.77, "lower_mark_eV": -7.8, "upper_mark_eV": -1.0}}, "states_at_the_fermi_level_per_eV_per_atom": 0.36, "mean_states_per_eV_per_atom_in_ranges_from_the_fermi_level": {"−1.5 to 0 eV": 0.34, "−0.3 to 0 eV": 0.31, "0 to 0.3 eV": 0.38, "0 to 1.5 eV": 0.48}, "shares_at_the_fermi_level_percent": {"Al 3p": 51, "Sc 3d": 28, "the rest": 22}, "states_at_the_fermi_level_per_eV_per_atom_of_its_element": {"Sc 3d": 0.6, "Al 3p": 0.24}}, "structure": {"cell": {"a": 4.087, "c": 12.308}, "sites": [["Sc", "2g", 0, 0, 0.3346], ["Mg", "1a", 0, 0, 0], ["Al", "1c", 0.5, 0.5, 0], ["Al", "2e", 0, 0.5, 0.5], ["Al", "2h", 0.5, 0.5, 0.3335], ["Al", "4i", 0, 0.5, 0.166]], "relaxed_in": "r²SCAN", "starting_structure": "a calculated one from the Alexandria database"}, "ground_state": {"method": "r²SCAN", "program": "our DFT code", "energy_above_hull_meV_per_atom": 22, "magnetic_order": "none"}, "notes_on_the_results": {"notes": ["Within 1.5 eV of the Fermi level the density of states, per eV and atom and averaged over about 0.1 eV, is highest (0.63) at +1.45 eV. Within 1.5 eV of the Fermi level it is lowest (0.24) at −0.80 eV."]}, "run_times": {"this_property": ["Our DFT code, r²SCAN single point with density of states (12 atoms, 243 k-points, 1,536-point k-mesh for the density of states): 7 s on 16 vCPUs (AMD EPYC)."]}}